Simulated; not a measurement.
{"formula": "MnCoSi", "space_group": "P6_3/mmc", "property": "relaxed structure and formation energy", "method": {"name": "r²SCAN", "program": "dft", "known_error": "On magnetic metals in our tests, it missed measured formation enthalpies by 0.08 eV per atom and volumes by 2% on average. Its competing phases and elements may have used any of our builds. Put on one zero, their energies agreed within 0.13 meV per atom in nine of ten, but about one magnetic run in fifty ended in another state."}, "notes": ["A learned potential took the relaxation's first steps, and DFT finished it. No distortion of lower symmetry was looked for, except any that an order of spins or orbitals brings, so the crystal may be unstable against one.", "The hull is built from a list of measured and predicted phases of these elements, in the same method. Most of those were relaxed by a learned potential and then loosely by DFT, which in a few left the potential's cell as it was.", "In our tests the cohesive energies of 22 transition metals missed by 0.4 eV per atom on average, and a compound carries its elements' errors in proportion.", "The states at the Fermi level are averaged over about 0.1 eV.", "The formation energy is relative to antiferromagnetic δ-Mn (lower in r²SCAN than its usual form), ferromagnetic fcc Co (lower in r²SCAN than its usual form) and diamond Si.", "r²SCAN puts the magnetic metals Cr, Fe and Co too low in energy beside many of their compounds, so one that has been made can seem unstable, most of all where that element is among its competing phases. In our tests, the formation energies of CoSb, Co₂P, Zr₂Co, HfCo₂, FeGe, FeSi and Cr₃Si lay about 0.1 to 0.2 eV per atom above measured ones, but those of Pt's alloys with Cr or Fe (CrPt₃, FePt, FePt₃ and Fe₃Pt) lay about as far below.", "r²SCAN can give a metal moments that are too large, or that the real one lacks, and can choose the wrong order.", "r²SCAN's large moments on Mn made several metals' volumes over 5% too large in our tests."], "structure": {"cell": {"a": 3.933, "c": 5.196}, "sites": [["Mn", "2a", 0, 0, 0], ["Co", "2c", "1/3", "2/3", 0.25], ["Si", "2d", "1/3", "2/3", 0.75]], "relaxed_in": "r²SCAN", "before_relaxation": {"source": "a calculated one from the Open Quantum Materials Database", "space_group": "P6_3/mmc", "cell": {"a": 3.956, "c": 4.972}, "sites": [["Mn", "2a", 0, 0, 0], ["Co", "2c", "1/3", "2/3", 0.25], ["Si", "2d", "1/3", "2/3", 0.75]]}}, "values": {"formation_energy_eV_per_atom": -0.373, "energy_above_hull_meV_per_atom": 90, "cohesive_energy_eV_per_atom": 4.58, "band_gap_eV": 0.0, "states_at_fermi_level_per_eV_per_atom": 0.41, "unenhanced_sommerfeld_coefficient_mJ_per_K2_per_mol_of_atoms": 0.96, "density_g_per_cm3": 6.77, "volume_Å3_per_atom": 11.6, "magnetic_order": "antiferromagnetic", "kind_of_order_is_decided_in_this_method": true, "net_moment_μB_per_formula_unit": 0.0, "dimensions_of_bonding": 3, "is_polar": false, "nearest_neighbours_Å": {"Co–Si": 2.27, "Mn–Mn": 2.6}, "neighbours": {"Mn": "2 Mn at 2.60 Å, 6 Co at 2.62 Å and 6 Si at 2.62 Å", "Co": "5 Si (3 at 2.27 and 2 at 2.60 Å) and 6 Mn at 2.62 Å", "Si": "5 Co (3 at 2.27 and 2 at 2.60 Å) and 6 Mn at 2.62 Å"}, "shortest_distances_of_other_pairs_Å": {"Co–Co": 3.45, "Si–Si": 3.45}, "lowest_mixture_of_other_formulas": [{"formula": "Co2MnSi", "space_group": "Fm-3m", "share_of_atoms": 0.5, "formation_energy_eV_per_atom": -0.49, "structure_is_from": "the Materials Project"}, {"formula": "Mn5Si3", "space_group": "P6_3/mcm", "share_of_atoms": 0.333, "formation_energy_eV_per_atom": -0.378, "structure_is_from": "the Materials Project"}, {"formula": "CoSi", "space_group": "P2_13", "share_of_atoms": 0.167, "formation_energy_eV_per_atom": -0.479, "structure_is_from": "the Materials Project"}], "energy_above_that_mixture_meV_per_atom": 79}, "measured": ["Measured on MnCoSi (Pnma): volume 12.34 Å³/atom (diffraction)."], "notes_on_the_results": {"notes": ["The crystal lies 90 meV per atom above another structure of this formula, a measured one (COD 1009071) in space group Pnma. That structure has a formation energy of −0.463 eV per atom and 12.0 Å³ per atom, and is listed with 12 atoms in its primitive cell. On its own mesh of k-points, that structure's gap is zero in r²SCAN.", "The relaxed crystal is itself among the listed phases."]}, "run_times": {"relaxation_and_ground_state": ["The learned potential PET-OMat, first guess at the structure, which DFT may not use (6 atoms): 13 s on 4 vCPUs (Intel Xeon).", "r²SCAN single point, 8 runs (spin-polarised): from 9 s (6 atoms, 180 k-points) to 25 s (12 atoms, 400 k-points, light settings) on 4 vCPUs (AMD EPYC), summing to 2.0 min.", "r²SCAN single point, 4 runs (12 atoms, spin-polarised): from 11 s (400 k-points, light settings) to 15 s (845 k-points) on 16 vCPUs (AMD EPYC), summing to 52 s.", "r²SCAN relaxation, 3 runs (spin-polarised): from 12 s (6 atoms, 800 k-points, 6 steps) to 19 s (12 atoms, 400 k-points, 6 steps) on 16 vCPUs (AMD EPYC), summing to 46 s.", "r²SCAN single point with band energies (12 atoms, 845 k-points, bands at 156 k-points, spin-polarised): 34 s on 16 vCPUs (AMD EPYC).", "Together these used 44 vCPU-minutes."]}}